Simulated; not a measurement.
{"formula": "Sr2InTaO6", "space_group": "C2/m", "property": "point defect", "of": {"defect": "In on Sr's site"}, "method": {"name": "HSE06 supercell at one k-point, with the atoms held where r²SCAN left them after a search in PBEsol, and corrected for its size", "program": "VASP 6.6.1, with our DFT code for the band gap and the permittivities, and pydefect 0.10.1 for the correction", "known_error": "This sort of defect wasn't checked systematically, but donors' levels deeper than 0.1 eV were 0.3 eV from measured ones on average, and anion vacancies' 0.5 eV."}, "notes": ["Charges from +1 to −3 were calculated, in a supercell of 60 atoms whose images lie 9.9 Å apart. There, at one mean-value k-point, away from Γ, VASP relaxed 19 defect structures with PBEsol, and then, with r²SCAN, the best at each charge that the defect held. A relaxation stops, often at its first step in the second functional, once it is predicted to gain under 4 meV more in the first or 8 meV in the second, and that gain is counted. One that runs out of steps may have up to 50 meV left. The size correction (after Kumagai and Oba) uses a static permittivity of 18 to 32 by axis.", "Only the nearest neighbours are listed, so longer bonds may be left out.", "In such a compound of Ta, HSE06's gap may be too wide as well as too narrow, and the levels' depths err with it.", "The remaining notes are on the crystal's structure and ground state.", "In a wide-gap oxide of Ti, V, Nb, Ta, Mo or W, the gap in r²SCAN is typically 0 to 15% below the measured edge of absorption, by our tests."], "caution": "Some of these results are doubtful; see the notes after them.", "structure": {"cell": {"a": 9.923, "b": 5.746, "c": 5.785, "beta": 125.39}, "sites": [["Sr", "4i", 0.2495, 0, 0.7412], ["In", "2a", 0, 0, 0], ["Ta", "2d", 0, 0.5, 0.5], ["O", "4i", 0.261, 0, 0.1848], ["O", "8j", 0.0415, 0.2585, 0.3029]], "relaxed_in": "r²SCAN", "starting_structure": "a calculated one from the Materials Project"}, "values": {"host_band_gap_eV": 5.72, "stable_charges": [1, -1, -3], "transition_levels": [{"charges": "+1/-1", "above_valence_band_eV": 3.31, "below_conduction_band_eV": 2.42}, {"charges": "-1/-3", "above_valence_band_eV": 5.11, "below_conduction_band_eV": 0.62}]}, "ground_state": {"method": "r²SCAN", "program": "our DFT code", "energy_above_hull_meV_per_atom": 0, "magnetic_order": "none"}, "notes_on_the_results": {"notes": ["VASP then ran HSE06 on five of the defect's structures and on the perfect cell, with the atoms held. Those are the states that were stable in r²SCAN or might become so, and the hybrid hasn't tested any other charge. The valence-band top is the perfect cell's highest level, moved by r²SCAN's step from its k-point to the true top, and the gap of 5.7 eV is HSE06's by our DFT code. These values leave out spin–orbit coupling, which narrows the ground state's gap by 0.02 eV.", "As the Fermi level rises through the gap, the defect's charge goes from +1 to −1, then −3. (+1/−1) lies 3.31 eV above the valence-band top and 2.42 eV below the conduction-band bottom. It takes more than one electron at once (negative U), and there the charge 0 lies 0.40 eV higher. (−1/−3) lies 5.11 eV above the valence-band top and 0.62 eV below the conduction-band bottom. It takes more than one electron at once (negative U), and there the charge −2 lies 0.38 eV higher.", "Counting from the valence-band top, the study from r²SCAN's energies, in the same gap, has (+1/−1) at 3.37 eV; (−1/−3) at 5.16 eV.", "At a charge of +1, it has 5 O at 2.19 to 2.25 Å, where Sr had 7 O at 2.50 to 2.92 Å (of which 2 O are now 3.13 Å away). At a charge of −1, it has 9 O at 2.55 to 3.09 Å, where Sr had 9 O at 2.50 to 3.12 Å. At a charge of −3, it has 9 O at 2.73 to 3.14 Å and 1 In at 3.00 Å, where Sr had 9 O at 2.50 to 3.12 Å, and lies 0.3 Å off the site, and 4 O atoms have moved 0.6 to 0.8 Å away from the defect's site.", "Another form of this crystal is 4 meV per atom lower, so this one may be unstable to a distortion that this supercell can't hold."]}, "run_times": {"this_property": ["Our DFT code, r²SCAN single point (10 atoms, 4×4×4 k-mesh): 10 s on 4 vCPUs (AMD EPYC).", "Our DFT code, HSE06 single point with band energies (10 atoms, 48 k-points, bands at 4 k-points): 37 s on 16 vCPUs (AMD EPYC).", "Our DFT code, r²SCAN single point with band energies (10 atoms, 5×5×5 k-mesh, bands at 4 k-points): 11 s on 4 vCPUs (AMD EPYC).", "Our DFT code, r²SCAN DFPT Γ-point phonons, permittivity and Born charges with their ground state (10 atoms, 4×4×4 k-mesh, further k-points of its own for the field's response): 16 s on 16 vCPUs (AMD EPYC).", "pydefect, finite-size charge corrections, 24 runs: 2 to 5 s each on 4 vCPUs, summing to 70 s.", "Its runs, timed or not, include those on the perfect crystal, and the semilocal search for the defect's structures."]}}